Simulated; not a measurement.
{"formula": "Y(OH)2I", "space_group": "P2_1/m", "property": "band gap", "method": {"name": "HSE06, without phonons or spin–orbit coupling, but for the values that name the coupling", "program": "dft", "known_error": "In our tests on 150 semiconductors to which it gave 1 to 4 eV, HSE06 missed the measured gap by 0.3 eV on average, and was up to about 1 eV too narrow in ionic ones."}, "notes": ["The change that spin–orbit coupling makes to the gap is from HSE06 made self-consistent with it.", "In our tests on 16 gaps under 4 eV, HSE06 with the coupling was 0.2 eV narrower than measured on average, and it can be 1 eV narrower in an ionic crystal."], "values": {"band_gap_eV": 3.61, "gap_type": "direct", "valence_top_at": "Γ", "conduction_bottom_at": "Γ", "least_direct_gap_eV": 3.61, "band_gap_with_spin_orbit_eV": 3.39, "least_direct_gap_with_spin_orbit_eV": 3.39}, "structure": {"cell": {"a": 6.316, "b": 3.781, "c": 7.486, "beta": 107.18}, "sites": [["Y", "2e", 0.2165, 0.25, 0.4087], ["O", "2e", 0.0482, 0.25, 0.6439], ["O", "2e", 0.6085, 0.25, 0.4301], ["H", "2e", 0.1412, 0.25, 0.7728], ["H", "2e", 0.6146, 0.25, 0.3023], ["I", "2e", 0.7168, 0.25, 0.9153]], "relaxed_in": "r²SCAN+rVV10", "starting_structure": "a calculated one, made by putting other elements into a structure from the Materials Project or the Crystallography Open Database and relaxing it with the learned potential PET-OMat"}, "ground_state": {"method": "r²SCAN+rVV10", "program": "dft", "energy_above_hull_meV_per_atom": 2, "band_gap_eV": 2.95, "band_gap_with_spin_orbit_eV": 2.75, "magnetic_order": "none"}, "run_times": {"this_property": ["HSE06 single point with band energies (12 atoms, 48 k-points, bands at 3 k-points): 12 s on 16 vCPUs (AMD EPYC).", "HSE06 single point (12 atoms, 30 k-points): 21 s on 16 vCPUs (Intel Xeon).", "HSE06+SOC single point (12 atoms, 30 k-points): 29 s on 16 vCPUs (AMD EPYC).", "Together these used 17 vCPU-minutes."]}}